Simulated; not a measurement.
{"formula": "NH4NiPO4·H2O", "space_group": "Pmn2_1", "property": "dielectric response", "method": {"name": "r²SCAN+U+rVV10 (U = 2.4 eV on Ni) finite displacements for the vibrations and the Born charges, by forces and Berry phases, and HSE06 perturbation theory for the electronic permittivity, at 0 K, in its magnetic order and averaged over that order's domains", "program": "dft", "known_error": "In our tests of this method on magnetic insulators in which HSE06 gave a value, most of them with a U, the electronic permittivity was typically 5% from the measured one (12 crystals, whose mean errors reached 10%), and the static one typically 7% (15, many measured at room temperature, whose mean errors reached 21%), but no tested crystal was molecular or hydrogen-bonded or was made of layers or chains."}, "notes": ["Perturbation theory here doesn't take r²SCAN with spin, so the electronic permittivity is HSE06's, on the same structure.", "Harmonic stretches of bonds to H lie several per cent above the real ones.", "The indices and the reflectance, at normal incidence, hold well below the gap and above the vibrations, and the polarisability is by Clausius and Mossotti's relation. A single permittivity is a mean over directions, and the single index and the reflectance follow from the mean electronic permittivity. The principal indices are listed lowest first, and the birefringence is their spread.", "Tensors have x along a and y in the plane of a and b, and a Born tensor is that of the atom at its site's listed position, with a row for each direction of the field. An element's sites are numbered in the structure's order.", "The listed frequencies are harmonic, at Γ and transverse, with each degenerate set given once. Stability away from Γ wasn't calculated.", "The remaining notes are on the crystal's structure and ground state.", "In our tests on oxides of divalent Mn or Ni, the gap in r²SCAN with a U was mostly too narrow, by up to 1.8 eV.", "r²SCAN+U+rVV10 can choose the wrong magnetic order, or give one to a crystal that really has none."], "caution": "Some of these results are doubtful; see the notes after them.", "values": {"static_permittivity": null, "electronic_permittivity": 2.66, "ionic_permittivity": null, "refractive_index": 1.63, "principal_refractive_indices": [1.602, 1.633, 1.654], "birefringence": 0.053, "reflectance_below_the_gap": 0.057, "electronic_polarisability_Å3_per_formula_unit": 9.66, "static_permittivity_tensor": null, "electronic_permittivity_tensor": [[2.67, 0, 0], [0, 2.57, 0], [0, 0, 2.74]], "born_charges_e": [{"site": "N", "mean": -0.87, "tensor": [[-0.76, 0, 0], [0, -0.87, -0.05], [0, 0.01, -0.97]]}, {"site": "H1", "mean": 0.63, "tensor": [[0.23, 0, 0], [0, 0.68, -0.59], [0, -0.48, 0.98]]}, {"site": "H2", "mean": 0.63, "tensor": [[0.21, 0, 0], [0, 0.71, 0.66], [0, 0.5, 0.95]]}, {"site": "H3", "mean": 0.58, "tensor": [[0.73, 0.06, 0.17], [0.04, 0.35, 0.04], [0.13, 0.09, 0.66]]}, {"site": "H4", "mean": 0.49, "tensor": [[0.8, 0.25, 0.01], [0.31, 0.42, 0.01], [0.02, 0, 0.24]]}, {"site": "Ni", "mean": 2.0, "tensor": [[2.08, 0, 0], [0, 1.71, 0.08], [0, 0.03, 2.22]]}, {"site": "P", "mean": 3.44, "tensor": [[3.18, 0, 0], [0, 3.65, -0.03], [0, 0.22, 3.49]]}, {"site": "O1", "mean": -1.05, "tensor": [[-1.17, 0, 0], [0, -0.93, 0.16], [0, 0.15, -1.05]]}, {"site": "O2", "mean": -1.63, "tensor": [[-1.18, 0, 0], [0, -1.26, 0.44], [0, 0.42, -2.45]]}, {"site": "O3", "mean": -1.89, "tensor": [[-1.44, 0, 0], [0, -2.56, 0.21], [0, 0.14, -1.66]]}, {"site": "O4", "mean": -1.7, "tensor": [[-2.1, 0.41, 0.17], [0.36, -1.34, -0.23], [0.1, -0.27, -1.66]]}], "infrared_active_frequencies_cm-1": [72, 101, 126, 140, 155, 165, 166, 185, 198, 207, 225, 226, 242, 259, 271, 285, 285, 290, 312, 320, 339, 340, 421, 444, 458, 461, 495, 501, 515, 551, 551, 559, 620, 642, 855, 855, 863, 932, 933, 940, 1005, 1058, 1085, 1103, 1422, 1462, 1466, 1482, 1525, 1566, 1568, 1711, 1740, 1811, 2924, 2928, 3022, 3051, 3291, 3310, 3320, 3527, 3532, 3557], "permittivity_that_each_adds": null, "other_optical_frequencies_cm-1": [124, 131, 145, 165, 217, 268, 335, 352, 439, 551, 580, 864, 960, 1567, 1726, 3309, 3559], "highest_polar_longitudinal_frequency_cm-1": 3584}, "structure": {"cell": {"a": 5.536, "b": 8.746, "c": 4.696}, "sites": [["N", "2a", 0, 0.0282, 0], ["H", "2a", 0, 0.9563, 0.1771], ["H", "2a", 0, 0.9626, 0.8138], ["H", "4b", 0.1402, 0.3115, 0.5565], ["H", "4b", 0.1532, 0.0946, 0.0053], ["Ni", "2a", 0, 0.4803, 0.1411], ["P", "2a", 0, 0.6911, 0.5668], ["O", "2a", 0, 0.2971, 0.4328], ["O", "2a", 0, 0.6671, 0.8869], ["O", "2a", 0, 0.8637, 0.5033], ["O", "4b", 0.2218, 0.6139, 0.4192]], "relaxed_in": "r²SCAN+U+rVV10 (U = 2.4 eV on Ni)", "starting_structure": "a calculated one from the Materials Project"}, "ground_state": {"method": "r²SCAN+U+rVV10", "program": "dft", "energy_above_hull_meV_per_atom": 0, "magnetic_order": "antiferromagnetic"}, "notes_on_the_results": {"notes": ["Light that passes straight through the layers has indices of 1.633 and 1.654, which differ by 0.021.", "The static permittivity is too unsure to count as a result. It rests on a polar vibration so soft, at 72 cm⁻¹, that a small error in the forces would change it by more than a fifth. As calculated, the static permittivity would be 25.9 along a, 5.35 along b and 6.48 along c, with a mean of 12.6. The polar vibrations' mean frequency, weighted by what each adds and taken over inverse squares, is only roughly 86 cm⁻¹.", "The lowest optical vibration's kinetic energy is 49% N and 39% H, and the highest one's 92% H.", "In this method a strain lowers the structure's energy, so it is mechanically unstable, and these values are for it undistorted.", "For comparison, the crystal was relaxed again and calculated wholly in PBEsol, with a U of 6.2 eV on Ni, without dispersion forces. Its volume there is 1.6% larger. Its gap on the k-mesh is then 4.17 eV. That gives a mean electronic permittivity of 2.86 and no firm static one, with the lowest vibration at 35 cm⁻¹. That relaxation, and any run in PBEsol with phonons or Berry phases, count in this record's times, but not in its values."]}, "run_times": {"this_property": ["r²SCAN+U+rVV10 finite-difference Γ-point phonons with their ground state (56 atoms, 24 k-points, spin-polarised): 24 min on 16 vCPUs (AMD EPYC).", "r²SCAN+U+rVV10 single point with Berry-phase polarisation, 85 runs (56 atoms, 45 k-points, spin-polarised): 18 to 55 s each on 16 vCPUs (AMD EPYC), summing to 59 min.", "HSE06 single point (56 atoms, 9 k-points, spin-polarised): 46 s on 16 vCPUs (AMD EPYC).", "HSE06 DFPT permittivity and Born charges with their ground state (56 atoms, 9 k-points, further k-points of its own for the field's response, spin-polarised): 4.2 min on 32 vCPUs (AMD EPYC).", "PBEsol+U single point (56 atoms, 24 k-points, spin-polarised): 12 s on 16 vCPUs (AMD EPYC).", "PBEsol+U relaxation, 2 runs (56 atoms, spin-polarised): 48 s (24 k-points, 9 steps) and 51 s (96 k-points, 2 steps) on 16 vCPUs (AMD EPYC).", "PBEsol+U single point with band energies, 2 runs (56 atoms, 96 k-points, spin-polarised): 60 s (bands at 32 k-points) and 72 s (bands at 73 k-points) on 16 vCPUs (AMD EPYC).", "PBEsol+U DFPT Γ-point phonons, permittivity and Born charges with their ground state (56 atoms, 24 k-points, further k-points of its own for the field's response, spin-polarised): 4.3 min on 16 vCPUs (AMD EPYC).", "Together these used 27 vCPU-hours."]}}